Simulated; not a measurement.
{"formula": "Ca2VO3(AsO4)", "space_group": "Cm", "property": "Seebeck coefficient against doping and temperature", "of": {"carriers": "electrons"}, "method": {"name": "Boltzmann equation at a constant relaxation time, on HSE06's bands with spin–orbit coupling, as our own script fitted them to its levels and r²SCAN's", "program": "The DFT code and BoltzTraP2 26.3.1", "known_error": "In our only tests with gaps over 1 eV in r²SCAN, on three oxides and TiCoSb, whose gaps reach 2.2 eV, it fell short of all 14 measured coefficients, typically by a third."}, "notes": ["BoltzTraP2 interpolated the bands from 108 k-points that symmetry leaves distinct, and misses further points near the edges by about 2 meV.", "Each mass is that of one parabolic band with as many electrons and the same conductivity or Seebeck coefficient.", "The values without an axis are for grains of all orientations side by side. In so low a symmetry the axes are the conductivity's principal ones, which are found anew at each doping and temperature.", "While one sign of carrier conducts, the coefficient depends on how the relaxation time changes with energy, and not on its length. The second set of values has scattering in proportion to the density of states, which in doped crystals missed measurements by more, nearly always falling short, and sometimes had the wrong sign.", "Doping only moves the Fermi level in the static crystal's bands, which is crude at 10²¹ per cm³. Phonon drag and polarons are left out, and whether the crystal can be so doped or so heated isn't calculated.", "The remaining notes are on the crystal's structure and ground state.", "In our tests on thirteen oxides of pentavalent V, the gap in r²SCAN was from 13% narrower than the measured one to 30% wider, and more often wider."], "caution": "Some of these results are doubtful; see the notes after them.", "values": {"net_doping_per_cm3": [1e+18, 1e+19, 1e+20, 1e+21], "seebeck_coefficient_microvolt_per_K": {"300 K": [-809, -611, -413, -218], "600 K": [-852, -654, -455, -255], "900 K": [-864, -666, -467, -267]}, "seebeck_coefficient_with_scattering_by_density_of_states_microvolt_per_K": {"300 K": [-754, -556, -359, -175], "600 K": [-838, -640, -442, -246], "900 K": [-866, -668, -470, -271]}, "seebeck_coefficient_by_axis_microvolt_per_K": {"best conducting": {"300 K": [-817, -618, -421, -227], "600 K": [-861, -662, -464, -264], "900 K": [-872, -674, -475, -274]}, "second": {"300 K": [-805, -607, -409, -214], "600 K": [-842, -644, -445, -244], "900 K": [-853, -654, -456, -255]}, "third": {"300 K": [-795, -597, -398, -202], "600 K": [-838, -640, -441, -241], "900 K": [-853, -655, -456, -255]}}, "conductivity_over_relaxation_time_1e18_per_ohm_m_s": {"300 K": [0.0029, 0.029, 0.29, 2.8], "600 K": [0.002, 0.02, 0.2, 1.9], "900 K": [0.0015, 0.015, 0.15, 1.4]}, "conductivity_over_relaxation_time_by_axis_1e18_per_ohm_m_s": {"best conducting": {"300 K": [0.0047, 0.047, 0.47, 4.5], "600 K": [0.0035, 0.035, 0.35, 3.4], "900 K": [0.0027, 0.027, 0.27, 2.6]}, "second": {"300 K": [0.0021, 0.021, 0.21, 2.0], "600 K": [0.0014, 0.014, 0.14, 1.3], "900 K": [0.00098, 0.0098, 0.097, 0.93]}, "third": {"300 K": [0.002, 0.02, 0.2, 1.8], "600 K": [0.0012, 0.012, 0.12, 1.1], "900 K": [0.00084, 0.0084, 0.084, 0.8]}}, "fermi_level_above_the_conduction_band_bottom_eV": {"300 K": [-0.18, -0.12, -0.06, 0.0], "600 K": [-0.42, -0.3, -0.19, -0.06], "900 K": [-0.67, -0.5, -0.32, -0.13]}, "conductivity_mass_in_electron_masses": {"300 K": [9.6, 9.6, 9.6, 10], "600 K": [14, 14, 14, 15], "900 K": [19, 19, 19, 19]}, "seebeck_mass_in_electron_masses": {"300 K": [12, 12, 12, 11], "600 K": [8.0, 8.0, 8.0, 7.6], "900 K": [5.9, 5.9, 5.9, 5.6]}, "highest_power_factor_over_relaxation_time_1e10_W_per_m_K2_s": {"300 K": 13, "600 K": 13, "900 K": 10}, "doping_at_that_power_factor_per_cm3": {"300 K": 1e+21, "600 K": 1e+21, "900 K": 1e+21}, "seebeck_coefficient_at_that_power_factor_microvolt_per_K": {"300 K": -218, "600 K": -255, "900 K": -267}, "gap_of_these_bands_eV": 5.27}, "structure": {"cell": {"a": 7.16, "b": 9.282, "c": 4.926, "beta": 101.98}, "sites": [["Ca", "4b", 0, 0.1941, 0], ["V", "2a", 0.281, 0, 0.5876], ["As", "2a", 0.731, 0, 0.408], ["O", "2a", 0.1169, 0, 0.2874], ["O", "2a", 0.5083, 0, 0.4936], ["O", "2a", 0.8846, 0, 0.713], ["O", "4b", 0.2392, 0.3496, 0.2229], ["O", "4b", 0.2633, 0.1491, 0.777]], "relaxed_in": "r²SCAN", "starting_structure": "a calculated one from the Open Quantum Materials Database"}, "ground_state": {"method": "r²SCAN", "program": "dft", "energy_above_hull_meV_per_atom": 0, "magnetic_order": "none"}, "notes_on_the_results": {"notes": ["The electrons are so heavy that they may hop rather than move in bands, which the calculation assumes.", "The bands are r²SCAN's, corrected by a fit to HSE06's own levels at 56 k-points. Near the edges the fit misses a point that is left out of it by about 4 meV, on average.", "The bands have a gap of 5.27 eV, against a gap of 3.98 eV in r²SCAN with spin–orbit coupling.", "Within 0.3 eV of their bottom, the conduction bands have minima at a point near k = (0.29, 0.01, −0.14) (2 valleys, in one spin–orbit branch), at a point near k = (0.29, 0.01, −0.14) (one valley, in one spin–orbit branch), at the zone-boundary point k = (0, 1, 0.5) (one valley, in one spin–orbit branch, 0.04 eV higher) and at a point near k = (0.28, 0, 0) (2 valleys, in one spin–orbit branch, 0.04 eV higher). Here k is in the reciprocal axes of the conventional cell. Valleys with a barrier of under 15 meV between them count as one. Where the coupling parts the spins, a valley that is named for a point may lie beside it.", "The highest power factor is sought among the dopings of 10¹⁷ to 10²¹ per cm³ that give the coefficient the carriers' own sign, and leave the Fermi level within 0.5 eV of the gap. At 300, 600 and 900 K it is still rising at one of those limits."]}, "run_times": {"this_property": ["r²SCAN+SOC single point with band energies, 4 runs (11 atoms, 60 k-points): from 10 s (bands at 11 k-points) to 26 s (bands at 84 k-points) on 16 vCPUs (AMD EPYC), summing to 79 s.", "Gaussian-process model of a hybrid's correction to the bands, 3 runs: 1 to 2 s each on 4 vCPUs (AMD EPYC), summing to 5 s.", "HSE06+SOC single point with band energies, 2 runs (11 atoms, 24 k-points, light settings): 1.9 min (bands at 25 k-points) and 2.0 min (bands at 20 k-points) on 16 vCPUs (AMD EPYC).", "BoltzTraP2, band interpolation and Boltzmann transport (11 atoms, 20 bands, 108 irreducible k-points): 8 s on 4 vCPUs (AMD EPYC).", "BoltzTraP2, band interpolation and search for valleys (11 atoms, 20 bands, 108 irreducible k-points): 2 s on 4 vCPUs (AMD EPYC).", "Together these used 83 vCPU-minutes."]}}